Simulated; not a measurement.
{"formula": "CaLa2CrO6", "space_group": "P-1", "property": "band gap", "method": {"name": "HSE06, without phonons or spin–orbit coupling", "program": "dft", "known_error": "In our tests on 44 magnetic insulators of 3d metals, HSE06 missed the measured gap, mostly an edge of absorption, by 0.7 eV on average, and was usually too wide."}, "notes": ["Whether the gap is direct is judged in the zone of the magnetic cell, which is twice as large as the crystal's primitive cell and folds its bands.", "Excitations within a partly filled d shell can absorb light far below this gap.", "The remaining notes are on the crystal's structure and ground state.", "r²SCAN+U can choose the wrong magnetic order, or give one to a crystal that really has none.", "With a U, an order of the d orbitals can distort a crystal far more than it really does."], "values": {"band_gap_eV": 2.57, "gap_type": "indirect, but nearly direct", "least_direct_gap_eV": 2.59, "sizes_of_the_largest_moments_within_atomic_spheres_μB": {"Cr": 1.68}}, "structure": {"cell": {"a": 5.549, "b": 5.674, "c": 5.761, "alpha": 91.7, "beta": 118.74, "gamma": 118.54}, "sites": [["Ca", "1a", 0, 0, 0], ["La", "2i", 0.4906, 0.2494, 0.7283], ["Cr", "1g", 0, 0.5, 0.5], ["O", "2i", 0.1161, 0.808, 0.3412], ["O", "2i", 0.1283, 0.3397, 0.3283], ["O", "2i", 0.4467, 0.7196, 0.828]], "relaxed_in": "r²SCAN+U (U = 1 eV on Cr)", "starting_structure": "a calculated one from the Alexandria database"}, "ground_state": {"method": "r²SCAN+U", "program": "dft", "energy_above_hull_meV_per_atom": 56, "band_gap_eV": 0.93, "magnetic_order": "antiferromagnetic"}, "notes_on_the_results": {"notes": ["The remaining notes are on the crystal's structure and ground state.", "The crystal's relaxation began in space group R-3 with 10 atoms in the primitive cell, and didn't keep that symmetry."]}, "run_times": {"this_property": ["HSE06 single point with band energies (20 atoms, 24 k-points, bands at 5 k-points, spin-polarised): 66 s on 16 vCPUs (AMD EPYC)."]}}